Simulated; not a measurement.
{"formula": "Cs2SnSbH", "space_group": "P2_1/m", "property": "lattice thermal conductivity", "of": {"temperature_K": 300}, "method": {"name": "the phonons' Boltzmann equation by relaxation times, with three-phonon and isotope scattering, and wave-like tunnelling between branches, on forces from r²SCAN+rVV10", "program": "The DFT code and phono3py 4.13, with our own scripts for the force constants", "known_error": "In our tests near 300 K, some in PBEsol, crystals that were too anharmonic for this method or had imaginary modes came out at 0.3 to 4 times the measured value."}, "notes": ["The crystal is taken as perfectly ordered, and any mixing of its elements on one kind of site, as in a solid solution, would usually lower the conductivity, and greatly if their masses differ widely.", "Hydrogen's zero-point motion is large, and its effect on the force constants is left out. An element's sites are numbered in the order in which the structure lists them.", "Wavevectors q are in the reciprocal axes of the conventional cell.", "The values leave out spin–orbit coupling.", "The remaining notes are on the crystal's structure and ground state.", "Without spin–orbit coupling, a narrow gap in r²SCAN+rVV10 of a compound of Sb, Te, Hg or Tl can be too wide as well as too narrow."], "caution": "Some of these results are doubtful; see the notes after them.", "values": {"conductivity_W_per_m_K": null}, "structure": {"cell": {"a": 7.366, "b": 4.527, "c": 11.55, "beta": 100.12}, "sites": [["Cs", "2e", 0.2044, 0.25, 0.4134], ["Cs", "2e", 0.7078, 0.25, 0.9361], ["Sn", "2e", 0.6717, 0.25, 0.3087], ["Sb", "2e", 0.1599, 0.25, 0.7908], ["H", "2e", 0.4508, 0.25, 0.207]], "relaxed_in": "r²SCAN+rVV10", "starting_structure": "a calculated one from the Alexandria database"}, "ground_state": {"method": "r²SCAN+rVV10", "program": "dft", "energy_above_hull_meV_per_atom": 0, "magnetic_order": "none"}, "notes_on_the_results": {"notes": ["The conductivity isn't settled, since the fitted force constants give imaginary phonons, among them one of 5i cm⁻¹ at q = (1/2, 0, 1/2) (in the Brillouin zone of P2_1/m), moving the atoms mostly along b, with 49% of its kinetic energy on Cs (26% on Cs1 and 23% on Cs2), 26% on Sn and 25% on Sb, which may be the fit's error or a real instability.", "With the imaginary modes simply left out, phono3py gives 0.76 W/(m K) at 300 K, as a mean over directions, with principal values from 0.45 to 0.97. That is by relaxation times and tunnelling, and without four-phonon scattering. It may be far off, and counts as no value. In our test in DFT, five real crystals with modes of up to 110i cm⁻¹ came out at 0.3 to 1.9 times their measured conductivities.", "Its harmonic spectrum, by frozen waves, leaves it unsettled whether any mode is imaginary. The lowest came out at 5i cm⁻¹ at q = (1/2, 0, 1/2)."]}, "run_times": {"this_property": ["Drawing of randomly displaced supercells: 2 s on 4 vCPUs (AMD EPYC).", "r²SCAN+rVV10 single point, 146 runs: from 10 s (30 atoms, 2×2×2 k-mesh) to 46 s (50 atoms, 2×2×2 k-mesh) on 16 vCPUs (Intel Xeon), summing to 51 min.", "r²SCAN DFPT permittivity and Born charges with their ground state (10 atoms, 100 k-points, further k-points of its own for the field's response): 3.2 min on 16 vCPUs (Intel Xeon).", "phono3py, harmonic phonons, after a fit of force constants to given forces (10 atoms, 945 q-points): 58 s on 16 vCPUs (AMD EPYC).", "phono3py, phonon Boltzmann transport by relaxation times with three-phonon scattering, after a fit of force constants to given forces (10 atoms, 945 q-points): 3.5 min on 16 vCPUs (AMD EPYC).", "Together these used 16 vCPU-hours."]}}